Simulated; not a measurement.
{"formula": "SrSn2Ge2", "space_group": "P-3m1", "property": "orbital make-up of the electronic states", "method": {"name": "r²SCAN, with Löwdin's projections of the states", "program": "our DFT code", "known_error": "In our tests on 61 crystals, our DFT code and VASP agreed within 0.05 eV on a centre and 1 point on a share nine times in ten, but another choice of orbitals often changes a share by 10 to 60% of itself, and typically moves a centre by 0.1 eV, or by 0.3 for an early metal's d and 0.7 for a metal's p."}, "notes": ["Our DFT code projects the states on free atoms' orbitals, made orthogonal by Löwdin's method, and our own script averages over energy, so counts and shares are approximate.", "A shell's centre is the mean energy of the middle 80% of its filled states, over all its element's atoms, and its marks are the means around their 10% and 90% points. Its count includes its share of the bonds, so a formally empty shell has one too.", "Energies are from the Fermi level, and states are counted down to −17 eV. A shell may have gaps between its marks, so its centre is a mean and needn't be a level. Weight in a distant band can pull a mark far out, and the centre too.", "Densities of states are of both spins, and are converged to about 5%, except beside narrow peaks and in dips. Those at the Fermi level are averaged over about 0.1 eV, so beside a steep edge they take in its tail.", "The rest of the states lies in shells that aren't named, such as most elements' outer s, or in no orbital, as between the atoms. Most metals' empty p shells aren't projected on, so their neighbours' counts and shares take in part of that weight.", "The empty d shell of Sr is projected on for the shares, and not for the counts.", "The d shell of Sr is wide enough to take in part of the neighbours' states, so its weight at the Fermi level can be too high.", "These states are calculated without spin–orbit coupling, which would split Sn 5p."], "values": {"filled_shells": {"Sn 5s": {"electrons_per_atom": 1.5, "centre_eV": -7.28, "lower_mark_eV": -11.0, "upper_mark_eV": -1.9}, "Sn 5p": {"electrons_per_atom": 2.4, "centre_eV": -3.8, "lower_mark_eV": -9.5, "upper_mark_eV": -1.2}, "Ge 4s": {"electrons_per_atom": 1.6, "centre_eV": -8.54, "lower_mark_eV": -11.0, "upper_mark_eV": -3.7}, "Ge 4p": {"electrons_per_atom": 3.1, "centre_eV": -3.09, "lower_mark_eV": -7.1, "upper_mark_eV": -1.2}}, "states_at_the_fermi_level_per_eV_per_atom": 0.22, "mean_states_per_eV_per_atom_in_ranges_from_the_fermi_level": {"−1.5 to 0 eV": 0.29, "−0.3 to 0 eV": 0.19, "0 to 0.3 eV": 0.27, "0 to 1.5 eV": 0.51}, "shares_at_the_fermi_level_percent": {"Ge 4p": 30, "Sn 5p": 29, "Sn 5s": 13, "Sr 4d": 13, "Ge 4s": 8, "the rest": 7}, "states_at_the_fermi_level_per_eV_per_atom_of_its_element": {"Sr 4d": 0.14, "Sn 5s": 0.075, "Sn 5p": 0.16, "Ge 4s": 0.043, "Ge 4p": 0.17}}, "structure": {"cell": {"a": 4.825, "c": 6.972}, "sites": [["Sr", "1a", 0, 0, 0], ["Sn", "2d", "1/3", "2/3", 0.3533], ["Ge", "2d", "1/3", "2/3", 0.7438]], "relaxed_in": "r²SCAN", "starting_structure": "a calculated one from the Alexandria database"}, "ground_state": {"method": "r²SCAN", "program": "our DFT code", "energy_above_hull_meV_per_atom": 105, "magnetic_order": "none"}, "notes_on_the_results": {"notes": ["Within 1.5 eV of the Fermi level the density of states, per eV and atom and averaged over about 0.1 eV, is highest (0.78) at +0.75 eV. Within 1.5 eV of the Fermi level it is lowest (0.15) at −0.40 eV."]}, "run_times": {"this_property": ["Our DFT code, r²SCAN single point with density of states, 2 runs (5 atoms, 405 k-points, 2,560-point k-mesh for the density of states): 28 to 30 s each on 4 vCPUs (AMD EPYC).", "Of these, the runs added for the analysis of the shells (methods run: r²SCAN) used 2.0 vCPU-minutes.", "Of these, the runs added for the analysis of the Fermi level (methods run: r²SCAN) used 1.9 vCPU-minutes.", "A calculation may also rest on runs that weren't added for it."]}}